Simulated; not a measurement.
{"formula": "SrSe", "space_group": "Fm-3m", "property": "surface energy and band edges", "of": {"face": "(1 0 0)", "termination": "SrSe, with SrSe at 3.12 Å beneath it as cut"}, "method": {"name": "r²SCAN+rVV10 on a slab, with HSE06 for the band edges that are marked so", "program": "dft", "known_error": "In our tests on ten faces, ionisation energies were on average 0.4 eV off in HSE06 and 0.8 in r²SCAN, and up to 1.1 and 1.7 too low (MgO), and seven faces' affinities 0.3 and 0.4 eV off on average, and up to 0.9 and 1.2; the surface energy is untested."}, "notes": ["The cut breaks 10.3 Sr–Se (3.12 Å) bonds per nm², for the two new faces together.", "The slab is bare and stoichiometric. A learned potential (PET-OMat) chose its cut and starting positions, from which r²SCAN+rVV10 relaxed it, with its middle held. A reconstruction may have been missed.", "The remaining notes are on the crystal's structure and ground state.", "The gap in r²SCAN+rVV10 is typically 20 to 30% too narrow, by our tests."], "structure": {"cell": {"a": 6.243}, "sites": [["Sr", "4a", 0, 0, 0], ["Se", "4b", 0.5, 0.5, 0.5]], "relaxed_in": "r²SCAN+rVV10", "starting_structure": "a measured one from the Crystallography Open Database", "slab": {"atoms": 14, "thickness_A": 21.8, "surface_cell": {"a": 4.41, "b": 4.41, "gamma": 90.0}}}, "values": {"surface_energy_J_per_m2": 0.52, "ionisation_energy_eV": 4.82, "electron_affinity_eV": 2.23, "ionisation_energy_hse06_eV": 5.09, "electron_affinity_hse06_eV": 2.03, "gap_at_face_eV": 2.59, "tensile_surface_stress_averaged_over_directions_N_per_m": 0.8, "outer_atoms_move_out_from_slab_middle_A": {"Sr": -0.07, "Se": 0.02}}, "measured": ["Measured on SrSe (Fm-3m): electron affinity 1.77 eV (temperature dependence of conductivity and thermionic emission)."], "ground_state": {"method": "r²SCAN+rVV10", "program": "dft", "energy_above_hull_meV_per_atom": 0, "magnetic_order": "none"}, "run_times": {"this_property": ["The learned potential PET-OMat, first guess at the structure, which DFT may not use (2 atoms): 8 s on 4 vCPUs (AMD EPYC).", "The learned potential PET-OMat, screening and relaxations of candidate slabs, 3 runs (at most 128 atoms): from 22 s (1 face) to 37 s (8 faces) on 16 vCPUs, summing to 91 s.", "r²SCAN+rVV10 relaxation in a fixed cell, 2 runs (16 k-points, cell with vacuum): 12 s (10 atoms, 4 steps) and 19 s (14 atoms, 3 steps) on 4 vCPUs (AMD EPYC).", "r²SCAN+rVV10 relaxation in a fixed cell, 8 runs (cell with vacuum, 4 steps): from 10 s (14 atoms, 12 k-points) to 54 s (60 atoms, 6 k-points) on 16 vCPUs (AMD EPYC), summing to 3.3 min.", "r²SCAN+rVV10 single point, 14 runs: from 4 s (2 atoms, 200 k-points) to 42 s (44 atoms, 2 k-points, cell with vacuum) on 4 vCPUs (AMD EPYC), summing to 3.6 min.", "r²SCAN+rVV10 single point, 6 runs (cell with vacuum): from 12 s (22 atoms, 16 k-points) to 51 s (60 atoms, 8 k-points) on 16 vCPUs (AMD EPYC), summing to 2.6 min.", "r²SCAN+rVV10 single point with band energies, 5 runs (cell with vacuum): from 12 s (14 atoms, 25 k-points, bands at 23 k-points) to 92 s (60 atoms, 8 k-points, bands at 14 k-points) on 16 vCPUs (AMD EPYC), summing to 3.7 min.", "r²SCAN+rVV10 single point with band energies (2 atoms, 5×5×5 k-mesh, bands at 1 k-point): 4 s on 4 vCPUs (AMD EPYC).", "HSE06 single point with band energies (2 atoms, 5×5×5 k-mesh, bands at 1 k-point): 5 s on 16 vCPUs (AMD EPYC).", "HSE06 single point, 5 runs (cell with vacuum): from 30 s (10 atoms, 9 k-points) to 50 min (44 atoms, 2 k-points) on 16 vCPUs (AMD EPYC), summing to 63 min.", "Together these used 20 vCPU-hours.", "These runs were for 5 cuts of its faces together."]}}